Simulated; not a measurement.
{"formula": "Ti2Ga", "space_group": "P6_3/mmc", "property": "relaxed structure and ground state", "method": {"name": "BLYP", "program": "dft", "in_general": "The crystal is relaxed with density functional theory in a plane-wave PAW code, using BLYP, a GGA functional, with spin. DFT starts from a learned potential's guess (PET-MAD or PET-OMat) where that lies near the starting structure, and from the starting structure too where the guess goes far. A few collinear magnetic orders are tried wherever a moment survives, and the relaxation keeps the starting symmetry unless such an order lowers it. All this is at 0 K, for perfectly ordered crystals, without zero-point energy, spin–orbit coupling, a Hubbard U or long-range dispersion forces."}, "values": {"volume_Å3_per_atom": 16.75, "density_g_per_cm3": 5.47, "formation_energy_eV_per_atom": -0.319, "band_gap_eV": 0.0, "magnetic_order": "none"}, "structure": {"cell": {"a": 4.583, "c": 5.524}, "sites": [["Ti", "2a", 0, 0, 0], ["Ti", "2c", "1/3", "2/3", 0.25], ["Ga", "2d", "1/3", "2/3", 0.75]], "relaxed_in": "BLYP", "starting_structure": "a measured one from the Crystallography Open Database", "before_relaxation": {"space_group": "P6_3/mmc", "cell": {"a": 4.51, "c": 5.5}, "sites": [["Ti", "2a", 0, 0, 0], ["Ti", "2c", "1/3", "2/3", 0.25], ["Ga", "2d", "1/3", "2/3", 0.75]]}}, "measured": ["Measured at an unlisted temperature: a = 4.510 Å and c = 5.500 Å (Poroshkovaya Metallurgiya, page 90, 1983; COD 1522382). The relaxed volume is 3.7% larger."], "notes_on_the_results": {"notes": ["Relaxed Ti₂Ga: space group P6_3/mmc, 6 atoms in the primitive cell, 16.75 Å³ per atom, 5.47 g/cm³", "Neighbours: Ti1 has 8 Ti (2 at 2.76 and 6 at 2.98 Å) and 6 Ga at 2.98 Å. Ti2 has 5 Ga (3 at 2.65 and 2 at 2.76 Å) and 6 Ti at 2.98 Å. Ga has 11 Ti (3 at 2.65, 2 at 2.76 and 6 at 2.98 Å). The shortest Ga–Ga distance is 3.82 Å.", "Formation energy: −0.319 eV per atom, from hcp Ti (space group P6_3/mmc) and α-Ga (space group Cmce).", "Magnetism: no moments. No lower state came from starting with parallel or opposed spins.", "Band gap (BLYP): none, so it is a metal. The density of states at the Fermi level, averaged over about 0.1 eV, is 1.36 per eV per atom."]}, "run_times": {"this_calculation": ["BLYP single point, 17 runs: from 3 s (6 atoms, 8×8×8 k-mesh, light settings) to 30 s (12 atoms, 224 k-points, spin-polarised, light settings) on 4 vCPUs, summing to 3.2 min.", "BLYP relaxation (6 atoms, 448 k-points, 5 steps): 8 s on 4 vCPUs (AMD EPYC).", "BLYP single point with band energies (6 atoms, 567 k-points, bands at 176 k-points): 6 s on 4 vCPUs (AMD EPYC).", "Together these used 14 vCPU-minutes."]}}